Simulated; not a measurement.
{"step": "HCHO* → HCO* + H*", "covered_by": "cymene*, 1 in the cell, or 0.6 a nm²", "abbreviations": {"cymene": "p-cymene, C10H14"}, "face": "Ru(0001)", "about": "Part of a network of reactions for the thermal atomic layer deposition of Ru on itself. The slab was cut from the crystal at rev-vdW-DF2's lattice (a = 2.711, c = 4.276 Å), and is 6.4 Å thick, with its lowest 50% of atoms held. In rev-vdW-DF2's tests of this slab with Cl, CO and an adatom, a finer k-mesh than the energies' moved an energy of adsorption by up to 0.01 eV (0.5%), a wider cell (where the site was the same) by 0.01 eV (0.6%), and more held layers by 0.07 eV (3.3%), where the percentages are of those energies' mean size.", "method": "Plane-wave PAW DFT in our DFT code. rev-vdW-DF2 made the structures and vibrations, from starts that learned potentials proposed, and r²SCAN+rVV10, optB88-vdW and RPBE are single points on those structures. optB88-vdW is close kin to rev-vdW-DF2, so their agreement shows little. RPBE has no dispersion, so it binds large fragments too weakly, to the slab and to each other. A star marks what is adsorbed. Energies are electronic, with no zero-point energy unless they say so. PET-MAD ran with D3 dispersion. The slab is Ru100, with its lowest 50 atoms held, in a cell of 1.59 nm² by 25 Å, with a dipole correction. Its k-mesh is 2×2 shifted for structures and 3×3 shifted for energies, which are extrapolated from a Gaussian smearing of 0.2 eV. Each energy had a search for lower electronic states. rev-vdW-DF2's also tested for a magnet, and the other methods have spin only where it found one. In a bond or a structure the slab's atoms are marked (s) and the layer's (l), and z is from the slab's highest atom under the layer alone. Atoms count as bonded within 1.22 times the sum of their covalent radii plus 0.1 Å, and hollows of different stacking aren't told apart. Wavenumbers are with the slab held still, so by the reduced mass the stretch of a bond to one of its atoms is too low, by up to about half where that atom is much the lighter. The layer is held still too, so the stretch of a heavy atom's bond to one of its light atoms can be several times too low. The layer's copies are spectators, and whatever the equation names is added to them. Every structure has that same count, which stay whole on the slab but are arranged anew, and its energy is taken against the layer alone, as its own search arranged it, which needn't be the lowest way. What is added can squeeze the spectators into the rest of a small cell, which can cost more than on a wide face at this coverage. Only a metal atom that is added, bare or in a complex, may bond to spectators, and not if one of its ligands is their like. Any other bond to one counts as another species, and so as another step. Whether such a layer would form, or last at a process's temperature, isn't tested here. Each reactant and product is at its lowest found, in a cell of its own with the whole layer.", "the_layer_alone_in_rev-vdW-DF2": {"copies_by_their_bonds": {"C to 1 Ru (×5); H to 1 Ru": 1}}, "search": "The learned potential PET-MAD began 18 scans and 40 guesses with the bonds half made, tried tops in 64 further arrangements of the spectators, and refined the lowest. DFT tried 3 of its lowest paths, and a lower one may exist. Moves between sites, of the spectators too, are taken to be faster than the step.", "known_errors": ["Against 15 barriers of small molecules on Ru, Rh, Ir and NiAl, derived from measurements (three are those of functionals that match molecular beams, one of them RPBE), the mean absolute error was 0.41 eV (46% of the mean size) in rev-vdW-DF2, 0.50 (55%) in r²SCAN+rVV10, 0.35 (39%) in optB88-vdW and 0.16 (18%) in RPBE. On average rev-vdW-DF2 put the 7 from the gas 0.56 eV (77%) too low, the 5 splittings on the surface 0.29 eV (31%) too low and the 3 recombinations 0.28 eV (22%) too high. In rev-vdW-DF2, 29 differences between them of over 0.2 eV (0.87 on average) were 58% off, and 86% had the right sign. So rev-vdW-DF2 missed our pass mark (0.2 eV and 25%, with differences under 50% off and 85% right in sign). RPBE met it. Trends between faces are barely tested. No measured case had a halogen, a precursor or a large ligand, or was on Mo or a silicide.", "That check is of clean faces. Among spectators only two values were checked, water's binding among O on Ru and CO's barrier to burning among O on Rh (with 0.44 of a layer, against the measured 0.5), and the mean absolute error was 0.18 eV (20% of the mean size) in rev-vdW-DF2, 0.33 (37%) in r²SCAN+rVV10, 0.18 (21%) in optB88-vdW and 0.27 (30%) in RPBE. These are too few for a pass.", "A lower arrangement may exist. A fragment that is no step's reactant has seldom had such a start.", "Of 161 random states and tops on covered faces, a search twice as long from another seed found one lower by over 0.1 eV for 29 (18%), by 1.12 eV at most, and only a higher one for 25. It found one for 1 of the 2 that had none.", "In 14 random cases with no spin in the narrower cells, VASP's r²SCAN+rVV10 gave the saddles' heights over their two ends within 0.008 eV of this program's on average (1.0% of their mean size), and 0.04 eV at worst."], "outcome": "The top is a saddle that was converged on DFT's forces, with a negative curvature along its mode. DFT relaxations from its two sides gave the structures before and after it. Those could stop at 0.05 eV/Å, so either may be a shelf and no true minimum.", "top_above_the_reactants_eV": {"covered": {"rev-vdW-DF2": 0.13, "r²SCAN+rVV10": 0.1, "optB88-vdW": 0.2, "RPBE": 0.14, "range": "0.10 eV, 70% of their mean size (0.10 eV without RPBE)"}, "clean": {"rev-vdW-DF2": 0.13, "r²SCAN+rVV10": 0.1, "optB88-vdW": 0.21, "RPBE": 0.14}}, "top_above_the_free_molecule_eV": {"covered": {"rev-vdW-DF2": -1.33, "r²SCAN+rVV10": -1.57, "optB88-vdW": -1.24, "RPBE": -0.4, "range": "1.17 eV, 103% of their mean size (0.33 eV without RPBE)", "signs": "agree"}, "clean": {"rev-vdW-DF2": -1.27, "r²SCAN+rVV10": -1.51, "optB88-vdW": -1.15, "RPBE": -0.45}}, "top_above_the_products_eV": {"covered": {"rev-vdW-DF2": 0.39, "r²SCAN+rVV10": 0.41, "optB88-vdW": 0.41, "RPBE": 0.51, "range": "0.12 eV, 28% of their mean size (0.02 eV without RPBE)"}, "clean": {"rev-vdW-DF2": 0.55, "r²SCAN+rVV10": 0.6, "optB88-vdW": 0.54, "RPBE": 0.51}}, "reaction_energy_eV": {"covered": {"rev-vdW-DF2": -0.26, "r²SCAN+rVV10": -0.31, "optB88-vdW": -0.21, "RPBE": -0.37, "range": "0.16 eV, 56% of their mean size (0.10 eV without RPBE)", "signs": "agree"}, "clean": {"rev-vdW-DF2": -0.42, "r²SCAN+rVV10": -0.5, "optB88-vdW": -0.33, "RPBE": -0.37}}, "rise_of_the_top_from_the_clean_face_eV": {"rev-vdW-DF2": -0.07, "r²SCAN+rVV10": -0.06, "optB88-vdW": -0.09, "RPBE": 0.04, "range": "0.13 eV, of values near zero (0.03 eV without RPBE)", "signs": "differ, but only by RPBE's"}, "rates": {"about": "By transition-state theory, at kT/h over the highest in free energy of the top and the two sides, with no tunnelling, diffusion or count of equivalent paths. Where two fragments meet, a constant is per site, and is to be multiplied by both coverages. The adsorbate's atoms vibrate harmonically on a rigid slab, with imaginary modes and those under 50 cm⁻¹ raised to that, which understates the entropy of what is loosely bound. They leave out the layer's own vibrations and the entropy of its arrangements.", "°C": [200, 300, 400], "forward": {"rev-vdW-DF2_zero_point_change_to_the_top_eV": -0.15, "rev-vdW-DF2_prefactor_over_the_top_at_300_°C_per_s": "1.0e+13", "log10_rate_constant_per_s": {"rev-vdW-DF2": [13.0, 13.1, 13.1], "r²SCAN+rVV10": [13.0, 13.1, 13.1], "optB88-vdW": [12.4, 12.6, 12.7], "RPBE": [13.0, 13.1, 13.1], "range": [0.6, 0.5, 0.4], "range_without_RPBE": [0.6, 0.5, 0.4]}}, "backward": {"rev-vdW-DF2_zero_point_change_to_the_top_eV": 0.0, "rev-vdW-DF2_prefactor_over_the_top_at_300_°C_per_s": "4.5e+12", "log10_rate_constant_per_s": {"rev-vdW-DF2": [8.3, 9.1, 9.7], "r²SCAN+rVV10": [7.8, 8.7, 9.3], "optB88-vdW": [8.2, 9.0, 9.6], "RPBE": [7.1, 8.1, 8.8], "range": [1.2, 1.0, 0.9], "range_without_RPBE": [0.5, 0.4, 0.4]}}, "from_the_gas": {"about": "Of an ideal gas that is trapped at every collision, and then either leaves or takes this step, on 15 sites a nm². It assumes a free way to where the path begins, which may be a ready hole in the layer, so the real chance may be orders of magnitude lower.", "collisions_per_site_and_s_at_10_Pa": [15000.0, 13000.0, 12000.0], "log10_chance_per_collision_if_the_way_in_is_free": {"rev-vdW-DF2": [0.0, 0.0, 0.0], "r²SCAN+rVV10": [0.0, 0.0, 0.0], "optB88-vdW": [0.0, 0.0, 0.0], "RPBE": [-0.1, -0.3, -0.6], "range": [0.1, 0.3, 0.6], "range_without_RPBE": [0.0, 0.0, 0.0]}}}, "in_rev-vdW-DF2": {"apart": {"HCHO*": "C to 1 Ru; O to 2 Ru", "HCO*": "C to 1 Ru; O to 1 Ru", "H*": "H to 3 Ru"}, "along_the_path": {"before": {"eV_against_the_top_on_the_structures_mesh": -0.09, "parting_C1–H3_Å": 1.21, "bonded": "C to 2 Ru; H to 1 Ru; O to 1 Ru"}, "top": {"eV_against_the_top_on_the_structures_mesh": 0.0, "parting_C1–H3_Å": 1.55, "bonded": "C to 2 Ru; H to 1 Ru; O to 1 Ru"}, "after": {"eV_against_the_top_on_the_structures_mesh": -0.53, "parting_C1–H3_Å": 2.96, "bonded": "C to 2 Ru; H to 3 Ru; O to 1 Ru"}}, "at_the_top": {"bonds_to_the_slab_Å": {"C1–Ru(s)": [2.14, 2.21], "H3–Ru(s)": [1.68], "O4–Ru(s)": [2.07]}, "own_bonds_Å": {"C1–H2": 1.11, "C1–O4": 1.32}, "bader_charge_e": -0.66, "bader_charges_e": {"C1": 0.4, "H2": 0.06, "H3": -0.09, "O4": -1.03}, "work_function_eV": {"the_layer_alone": 4.25, "with_it": 4.24}, "wavenumbers_cm-1": "673i 181 189 278 370 487 615 901 1127 1208 1802 2885", "to_the_nearest_spectators_Å": ["O4–H(l) 2.31"], "structure_Å": "C1 0.00 0.00 1.65; H2 -0.22 -0.66 2.51; H3 1.48 -0.48 1.66; O4 -0.09 1.30 1.91; Ru(s) 1.41 -0.40 -0.01; Ru(s) -1.29 -0.42 0.00; Ru(s) 0.04 1.99 -0.03; H(l) 2.11 1.69 2.49"}}, "notes": ["Some of the clean face's values are from a cell of another width."], "doubts": ["The barrier to getting through the layer from the gas has no estimate here, and may be what limits this step.", "Some of these results are doubtful; see the notes after them."], "notes_on_the_results": {"doubts": ["In rev-vdW-DF2 2 of 4 starts of HCO* didn't stay as they were. The lowest of those became CO* + H*, 1.12 eV below the given state, which may be short-lived.", "In rev-vdW-DF2 2 of 5 starts of HCO* on the clean face didn't stay as they were. The lowest of those became CO* + H*, 1.00 eV below the given state, which may be short-lived."]}, "run_times": ["a search for a fragment's layers with the learned potential PET-MAD (244 atoms): 3,726 s on 16 vCPUs (AMD EPYC).", "anneals by molecular dynamics, and relaxations with a learned potential, and not DFT (124 atoms): 136 s on one shared H100.", "relaxations with a learned potential, and not DFT (124 atoms): 2 s on one shared H100.", "rev-vdW-DF2 relaxation of a slab in our DFT code, 5 runs (124 atoms): 252 to 509 s each on 16 vCPUs (AMD EPYC).", "a run of our DFT code that needed more memory (124 atoms): 637 s on 16 vCPUs (AMD EPYC).", "rev-vdW-DF2 single point on a slab in our DFT code, with a search for lower electronic states (124 atoms): 344 s on 32 vCPUs (AMD EPYC).", "a search for a fragment's poses with the learned potential PET-MAD (104 atoms): 192 s on 16 vCPUs (AMD EPYC).", "a search for a step's saddles with the learned potential PET-MAD, 2 runs (104 to 128 atoms): 1,590 to 1,720 s each on 16 vCPUs (Intel Xeon).", "a search for a fragment's poses among spectators with the learned potential PET-MAD (128 atoms): 471 s on 16 vCPUs (AMD EPYC).", "rev-vdW-DF2 search for a saddle and its ends in our DFT code, with the learned potential PET-MAD choosing the steps (128 atoms): 1,685 s on 16 vCPUs (AMD EPYC).", "r²SCAN+rVV10 single point on a slab in our DFT code, with a search for lower electronic states, 2 runs (124 to 128 atoms): 345 to 1,075 s each on 16 vCPUs (AMD EPYC, Intel Xeon).", "optB88-vdW single point on a slab in our DFT code, with a search for lower electronic states, 2 runs (124 to 128 atoms): 95 to 156 s each on 16 vCPUs (AMD EPYC).", "RPBE single point on a slab in our DFT code, with a search for lower electronic states, 2 runs (124 to 128 atoms): 77 to 111 s each on 16 vCPUs (AMD EPYC).", "rev-vdW-DF2 single point on a slab in our DFT code, with a search for lower electronic states, 2 runs (124 to 128 atoms): 85 to 823 s each on 16 vCPUs (AMD EPYC).", "rev-vdW-DF2 force constants of an adsorbate by finite differences in our DFT code (128 atoms): 1,125 s on 16 vCPUs (AMD EPYC)."]}